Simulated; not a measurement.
{"formula": "Cu2Pt3O8", "space_group": "C2/m", "property": "magnetic ordering temperature, exchange couplings and magnons", "method": {"name": "r²SCAN linear response, with a classical Monte Carlo", "program": "The DFT code and UppASD 6.0.2", "known_error": "On insulators it came within a fifth of the measured ordering temperature for 10 of 16 in our first test, but within a quarter for only 3 of 11 in a second, where it gave 0.5 to 5 times the measured one."}, "notes": ["The spins are turned slightly, with all the electrons free to relax, and the energy is mapped on E = −Σ J e·e over pairs of unit vectors, so a positive J favours parallel spins.", "The response is on a k-mesh of 675 points, with 142 empty bands and a smearing of 0.1 eV.", "The response leaves out the U with which the crystal was relaxed.", "The Curie–Weiss temperature is much rougher than an ordering temperature, and can have the wrong sign where couplings compete.", "The values leave out spin–orbit coupling.", "The remaining notes are on the crystal's structure and ground state.", "In our tests on ten oxides and oxychlorides of divalent Cu, the gap in r²SCAN with a U missed measured ones by 0.4 eV on average, and was from 1.0 too narrow to 0.4 too wide.", "r²SCAN+U can choose the wrong magnetic order, or give one to a crystal that really has none.", "Where Cu is beyond divalent, the gap and the moments can be false: r²SCAN with a U gave both to LaCuO₃, whose films are paramagnetic metals (Wang et al., arXiv:2504.07369, 2025)."], "caution": "Some of these results are doubtful; see the notes after them.", "structure": {"cell": {"a": 9.49, "b": 5.966, "c": 5.328, "beta": 101.09}, "sites": [["Cu", "4i", 0.2921, 0, 0.9396], ["Pt", "2a", 0, 0, 0], ["Pt", "4h", 0, 0.2525, 0.5], ["O", "4i", 0.1067, 0, 0.3627], ["O", "4i", 0.3937, 0, 0.6272], ["O", "8j", 0.1239, 0.2289, 0.8563]], "relaxed_in": "r²SCAN+U (U = 3 eV on Cu)", "starting_structure": "a calculated one from the Alexandria database"}, "values": {"neel_temperature_K": null}, "ground_state": {"method": "r²SCAN+U", "program": "dft", "energy_above_hull_meV_per_atom": 79, "magnetic_order": "antiferromagnetic"}, "notes_on_the_results": {"notes": ["Since this calculation closes the gap, none of the figures below is given as a value.", "In this calculation it is a metal, although the ground state has a gap, so what follows are a metal's couplings and may be far from the insulator's. Its spins are Cu 0.89 μB, with what they induce around them.", "The chief couplings in meV, each with the first atom's number of such neighbours and how their spins lie: Cu–Cu −14.8 (2 at 3.19 Å, opposed), +0.20 (1 at 3.87 Å, opposed), +0.37 (4 at 5.60 Å, parallel), −0.7 (1 at 5.70 Å, opposed), −1.7 (2 at 5.97 Å, parallel), −2.7 (1 at 6.49 Å, opposed), +0.43 (4 at 7.08 Å, parallel). They are chosen by strength, number and nearness, and the strongest left out is Cu–Cu +0.9 (1 at 6.53 Å, opposed).", "All of one atom's couplings add up to: Cu +29.1 meV. In such a sum each counts as positive where it favours this order. The model fades them out between 7 and 14 Å, and each sum is of the faded ones, though the chief couplings are given whole. In the model, parallel spins lie 29 meV per spin above this order, with the structure held.", "This order isn't quite stable in the model, but cooling it in UppASD finds nothing that is lower by a thousandth of its energy.", "In a classical Monte Carlo (UppASD) it orders at 39 K, against 112 K in mean field. In one direction its order has next to no stiffness, since its layers or chains are hardly coupled or since couplings cancel, and a lone layer or chain of such spins never quite orders. So the Monte Carlo's figure is only an estimate: the temperature at which the order spreads across the finite sample that was simulated, or across one of its layers. Whether and where the real crystal orders would depend on its anisotropy and on quantum fluctuations, which are left out. The Curie–Weiss temperature is −113 K.", "Magnons, by UppASD's linear spin-wave theory without anisotropy: their band is 60 meV wide, and long waves travel at 20 km/s in the fastest direction. The long waves' speed in the slowest direction couldn't be settled. But the long waves depend too much on distant couplings for that to be given as a value. The higher magnons would be broadened by the electrons' spin flips. The model holds these small moments at a fixed size, so its magnons may be far off."]}, "run_times": {"this_property": ["r²SCAN single point (13 atoms, 5×5×5 k-mesh, spin-polarised, light settings): 81 s on 4 vCPUs (Intel Xeon).", "r²SCAN single point with exchange couplings (13 atoms, 675 k-points, spin-polarised): 56 min on 16 vCPUs (Intel Xeon).", "UppASD, classical Heisenberg Monte Carlo temperature scan with the model's ground state and spin waves (2 spins and 156 couplings per cell, supercells of some thousands of spins): 64 s on 16 vCPUs (AMD EPYC).", "Together these used 15 vCPU-hours."]}}